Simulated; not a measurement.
{"formula": "BaZn2Si2O7", "space_group": "Cmcm", "property": "core-level binding energy in X-ray photoemission", "of": {"line": "Zn 2p3/2"}, "method": {"name": "HSE06 without the valence electrons' spin–orbit coupling, with a core electron taken out of one atom in a supercell of 96 atoms, and the valence electrons relaxed (ΔSCF)", "program": "dft", "known_error": "In our tests without moments, this calculation in HSE06 put 15 measured lines of elements past Ti too low by 0.4 to 2.8 eV, so only differences between one element's crystals should be set against measurements."}, "notes": ["The hole leaves the supercell charged. The DFT code adds 0.63 eV for its periodic images, with the electrons' permittivity of 2.8 to 3.0 that it gives in r²SCAN.", "Counted from the valence band's top, an energy tells as much of that top as of the atom's charge, and a spectrum that is counted from the Fermi level would lie higher.", "The energies are the calculation's own, with no measured line to set their scale. In the supercell, the DFT code's search for a lower state of the electrons was off. Satellites, vibrations and surfaces are left out.", "The remaining notes are on the crystal's structure and ground state.", "The gap in r²SCAN is typically 20 to 30% too narrow, by our tests."], "structure": {"cell": {"a": 12.96, "b": 7.838, "c": 6.625}, "sites": [["Ba", "4c", 0, 0.2335, 0.25], ["Zn", "8e", 0.2747, 0, 0], ["Si", "8g", 0.1187, 0.7962, 0.25], ["O", "4c", 0, 0.881, 0.25], ["O", "8g", 0.1929, 0.9663, 0.25], ["O", "16h", 0.1317, 0.3104, 0.5445]], "relaxed_in": "r²SCAN", "starting_structure": "a calculated one from the Materials Project"}, "values": {"binding_energy_from_the_valence_band_top_eV": 1016.35, "counted_from": "the valence band's top"}, "ground_state": {"method": "r²SCAN", "program": "dft", "energy_above_hull_meV_per_atom": 0, "magnetic_order": "none"}, "notes_on_the_results": {"notes": ["The same calculation in plain r²SCAN gives 1022.47 eV. Part of that difference is the core's own, and alike in all of the element's crystals.", "The remaining notes are on the crystal's structure and ground state.", "The crystal's relaxation began in space group Cmc2_1 with 24 atoms in the primitive cell, and ended within 0.03 Å of the higher symmetry of space group Cmcm."]}, "run_times": {"this_property": ["HSE06 single point (24 atoms, 16 k-points): 18 s on 16 vCPUs (AMD EPYC).", "r²SCAN DFPT permittivity and Born charges with their ground state (24 atoms, 36 k-points, further k-points of its own for the field's response): 21 s on 16 vCPUs (AMD EPYC).", "pydefect, image-charge correction: 2 s on 4 vCPUs (AMD EPYC).", "HSE06 ΔSCF core-level binding energy from a ground state and a spin-polarised core-hole run (96 atoms, 4 k-points): 25 min on 32 vCPUs (Intel Xeon).", "r²SCAN single point (24 atoms, 16 k-points): 11 s on 4 vCPUs (AMD EPYC).", "r²SCAN ΔSCF core-level binding energy from a ground state and a spin-polarised core-hole run (96 atoms, 4 k-points): 91 s on 16 vCPUs (AMD EPYC).", "Together these used 14 vCPU-hours."]}}